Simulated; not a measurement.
{"formula": "Y3RuO6", "space_group": "R-3", "property": "phonon spectrum", "method": {"name": "harmonic phonons by finite displacements in r²SCAN", "program": "The DFT code for the forces and phonopy 4.13 for the interpolation, with our own scripts for the force constants and sums", "known_error": "In our tests of r²SCAN on magnetic insulators, mostly with a U, the highest optical frequency at Γ, without any longitudinal shift, was typically 1% from the measured one and at worst 35% (17 crystals), and the entropy, which lacks the spins' part, up to 22% too low (4)."}, "notes": ["The force constants are from frozen waves at 4 distinct wavevectors, on a superlattice that is at least 12 Å across.", "The LO–TO splitting is from Born charges and ε∞ found by perturbation theory with PBEsol+U, on the crystal as relaxed in PBEsol+U, with a U of 3.5 eV on Ru, so the longitudinal modes and the highest frequency are less sure than the rest.", "The sums over the modes are given whether or not the crystal survives to each temperature, and leave out anharmonicity, thermal expansion and the spins' part.", "An instability between the calculated wavevectors could be missed, as could a weak one to a uniform strain.", "The Debye temperature is that of a Debye spectrum with the same mean frequency, and can lie far from the usual one, which rests on the sound waves.", "The dispersion's lines are in the reciprocal axes of the conventional cell, and run from Γ up to the wave that doubles the primitive cell. A point with * is interpolated, which is least sure for the lowest branches, and can make a real mode imaginary. At ζ = 0 the longitudinal modes have their shift for that direction.", "Wavevectors q are in the reciprocal axes of the conventional cell. After ≡ comes the shortest equivalent one.", "The remaining notes are on the crystal's structure and ground state.", "r²SCAN can choose the wrong magnetic order, or give one to a crystal that really has none."], "caution": "The crystal's structure or ground state is in some doubt; see the notes after the results.", "values": {"has_imaginary_modes": false, "highest_frequency_cm-1": 659, "optical_frequencies_at_gamma_cm-1": [127, 133, 141, 141, 157, 157, 164, 165, 173, 173, 188, 188, 205, 223, 223, 226, 226, 232, 243, 250, 250, 252, 252, 301, 302, 312, 312, 313, 313, 339, 342, 358, 358, 375, 375, 383, 394, 394, 397, 413, 471, 471, 474, 475, 475, 489, 496, 496, 504, 504, 547, 561, 561, 605, 606, 606, 658], "frequencies_at_zone_boundary_cm-1": {"q = (1/2, 0, 1/2)": [86, 86, 90, 104, 130, 132, 140, 143, 156, 156, 161, 172, 175, 187, 196, 205, 205, 213, 226, 228, 234, 246, 248, 252, 261, 270, 271, 284, 301, 310, 315, 324, 338, 344, 345, 374, 375, 387, 389, 396, 414, 422, 423, 440, 470, 479, 481, 483, 487, 508, 508, 527, 541, 557, 559, 604, 604, 618, 631, 656], "q = (0, 1/2, 1)": [102, 104, 112, 113, 114, 131, 133, 146, 152, 156, 161, 171, 186, 186, 195, 197, 211, 214, 219, 227, 231, 235, 241, 248, 248, 264, 268, 277, 300, 314, 314, 319, 328, 338, 342, 358, 376, 383, 394, 402, 405, 423, 430, 452, 463, 464, 478, 490, 509, 514, 520, 521, 534, 577, 583, 589, 599, 626, 627, 657], "q = (0, 0, 3/2) ≡ (0, 1, 1/2)": [107, 107, 122, 127, 127, 140, 145, 145, 148, 153, 153, 158, 172, 172, 176, 176, 199, 228, 228, 232, 235, 235, 244, 253, 253, 264, 268, 268, 276, 303, 319, 319, 325, 351, 351, 353, 353, 372, 377, 403, 403, 422, 431, 449, 449, 484, 484, 499, 499, 520, 532, 539, 539, 558, 604, 604, 610, 610, 635, 650]}, "dispersion_cm-1": {"(ζ, 0, 0)": {"ζ = 0": [0, 0, 0, 127, 133, 141, 141, 157, 157, 164, 165, 173, 173, 188, 188, 205, 223, 223, 226, 232, 236, 243, 250, 252, 252, 275, 301, 302, 312, 312, 313, 313, 339, 342, 357, 360, 375, 375, 383, 394, 397, 413, 448, 471, 474, 475, 475, 479, 489, 496, 504, 504, 547, 555, 561, 605, 606, 606, 634, 658], "ζ = 3/4*": [96, 98, 108, 117, 121, 135, 141, 144, 159, 160, 164, 171, 177, 182, 191, 196, 201, 203, 224, 227, 234, 240, 246, 251, 256, 262, 274, 281, 287, 298, 323, 326, 334, 340, 349, 354, 368, 373, 388, 405, 411, 417, 441, 446, 452, 473, 482, 496, 498, 506, 524, 528, 540, 573, 584, 584, 606, 623, 626, 657], "ζ = 3/2": [102, 104, 112, 113, 114, 131, 133, 146, 152, 156, 161, 171, 186, 186, 195, 197, 211, 214, 219, 227, 231, 235, 241, 248, 248, 264, 268, 277, 300, 314, 314, 319, 328, 338, 342, 358, 376, 383, 394, 402, 405, 423, 430, 452, 463, 464, 478, 490, 509, 514, 520, 521, 534, 577, 583, 589, 599, 626, 627, 657]}, "(ζ, ζ, 0)": {"ζ = 0": [0, 0, 0, 127, 133, 141, 141, 157, 157, 164, 165, 173, 173, 188, 188, 205, 223, 223, 226, 232, 236, 243, 250, 252, 252, 275, 301, 302, 312, 312, 313, 313, 339, 342, 357, 360, 375, 375, 383, 394, 397, 413, 448, 471, 474, 475, 475, 479, 489, 496, 504, 504, 547, 555, 561, 605, 606, 606, 634, 658], "ζ = 1/3*": [77, 86, 116, 119, 120, 130, 139, 151, 154, 156, 158, 167, 170, 181, 195, 204, 211, 216, 226, 229, 237, 240, 246, 250, 255, 263, 274, 278, 295, 309, 318, 324, 332, 340, 346, 358, 369, 386, 391, 399, 408, 416, 438, 452, 463, 470, 478, 491, 503, 507, 518, 520, 535, 570, 575, 594, 602, 623, 630, 658], "ζ = 1/2": [102, 104, 112, 113, 114, 131, 133, 146, 152, 156, 161, 171, 186, 186, 195, 197, 211, 214, 219, 227, 231, 235, 241, 248, 248, 264, 268, 277, 300, 314, 314, 319, 328, 338, 342, 358, 376, 383, 394, 402, 405, 423, 430, 452, 463, 464, 478, 490, 509, 514, 520, 521, 534, 577, 583, 589, 599, 626, 627, 657]}, "(0, 0, ζ)": {"ζ = 0": [0, 0, 0, 128, 133, 141, 141, 157, 157, 165, 170, 173, 173, 188, 188, 223, 223, 226, 226, 227, 232, 246, 250, 250, 252, 252, 301, 312, 312, 313, 313, 337, 339, 343, 357, 357, 375, 375, 383, 394, 394, 413, 433, 471, 471, 475, 475, 484, 496, 496, 504, 504, 508, 561, 561, 605, 606, 606, 628, 658], "ζ = 3/4*": [88, 88, 113, 114, 114, 124, 150, 150, 150, 167, 169, 169, 183, 183, 187, 201, 201, 210, 229, 229, 229, 242, 242, 256, 257, 257, 281, 283, 283, 305, 326, 326, 338, 340, 340, 368, 373, 373, 392, 412, 412, 417, 436, 448, 448, 476, 476, 492, 497, 497, 523, 534, 534, 571, 571, 593, 614, 614, 617, 656], "ζ = 3/2": [107, 107, 122, 127, 127, 140, 145, 145, 148, 153, 153, 158, 172, 172, 176, 176, 199, 228, 228, 232, 235, 235, 244, 253, 253, 264, 268, 268, 276, 303, 319, 319, 325, 351, 351, 353, 353, 372, 377, 403, 403, 422, 431, 449, 449, 484, 484, 499, 499, 520, 532, 539, 539, 558, 604, 604, 610, 610, 635, 650]}}, "density_of_states": {"bin_width_cm-1": 40, "percent_of_modes": [0, 1, 5, 10, 10, 10, 10, 6, 8, 6, 5, 6, 8, 4, 4, 6, 2]}, "mean_frequency_cm-1": 331, "mean_frequency_by_element_cm-1": {"Y": 192, "Ru": 244, "O": 415}, "debye_temperature_of_the_mean_frequency_K": 635, "widest_gap_cm-1": 15, "branch_groups": [{"branches": 59, "range_cm-1": [0, 635], "kinetic_energy_percent": {"O": 59, "Y": 30, "Ru": 10}}, {"branches": 1, "range_cm-1": [650, 659], "kinetic_energy_percent": {"O": 98}}], "zero_point_energy_meV_per_atom": 61.5, "vibrational_free_energy_meV_per_atom": {"50 K": 61, "100 K": 60, "200 K": 52, "298 K": 35, "600 K": -52, "1000 K": -224}, "vibrational_entropy_J_per_K_mol_atoms": {"50 K": 0.8, "100 K": 4.1, "200 K": 12.3, "298 K": 19.5, "600 K": 34.9, "1000 K": 47.1}, "isochoric_heat_capacity_J_per_K_mol_atoms": {"50 K": 2.3, "100 K": 7.8, "200 K": 15.9, "298 K": 19.8, "600 K": 23.4, "1000 K": 24.4}, "isochoric_specific_heat_at_298_K_J_per_g_K": 0.427, "mean_on_site_force_constant_N_per_m": {"Y": 230, "Ru": 438, "O": 180}, "rms_displacement_along_one_axis_at_298_K_Å": {"Y": 0.063, "Ru": 0.052, "O": 0.076}, "rms_displacement_along_one_axis_at_0_K_Å": {"Y": 0.034, "Ru": 0.029, "O": 0.055}, "rms_displacement_by_axis_at_298_K_Å": {"Y": {"c": 0.066, "perpendicular to c": 0.061}, "Ru": {"c": 0.057, "perpendicular to c": 0.05}, "O": {"c": 0.079, "perpendicular to c": 0.074}}}, "structure": {"cell": {"a": 9.752, "c": 9.482}, "sites": [["Y", "18f", 0.0478, 0.2676, 0.1671], ["Ru", "3a", 0, 0, 0], ["Ru", "3b", 0, 0, 0.5], ["O", "18f", 0.032, 0.209, 0.9034], ["O", "18f", 0.0433, 0.2003, 0.3961]], "relaxed_in": "r²SCAN", "starting_structure": "a calculated one from the Alexandria database"}, "ground_state": {"method": "r²SCAN", "program": "dft", "energy_above_hull_meV_per_atom": 61, "magnetic_order": "ferromagnetic", "kind_of_order_is_decided_in_this_method": false}, "notes_on_the_results": {"notes": ["The optical frequencies at Γ are without the shift of the longitudinal modes, which takes none above the highest.", "The zone's boundary is listed only where a wave doubles the cell. The softest mode there has 71% of its kinetic energy on Y, 16% on O and 13% on Ru, and moves the atoms mostly perpendicular to c. Y moves furthest.", "The forces are those of its calculated ferromagnetic order at 0 K.", "The remaining notes are on the crystal's structure and ground state.", "The magnetic order is undecided, since the lowest states are too close to rank with confidence.", "The gap depends on the order: in r²SCAN and on the same k-points, another state, with opposed spins and no net moment, has a gap that is 0.08 eV wider.", "Without a U, the gap in r²SCAN of a compound with moments on an open d shell can be several times too narrow.", "The ground state leaves out spin–orbit coupling, which is strong on Ru, and can change or remove the moments, and with them the order and any gap."]}, "run_times": {"this_property": ["r²SCAN single point, 96 runs (spin-polarised): from 81 s (20 atoms, 288 k-points) to 6.5 min (40 atoms, 144 k-points) on 16 vCPUs (AMD EPYC), summing to 6.5 h.", "PBEsol+U single point, 5 runs (20 atoms, spin-polarised): from 12 s (54 k-points) to 36 s (160 k-points) on 4 vCPUs, summing to 1.8 min.", "PBEsol+U search for the lowest filling of the orbitals, 2 runs (20 atoms, 3×3×3 k-mesh, spin-polarised, light settings): 4 to 44 s each on 4 vCPUs (AMD EPYC 9R45).", "PBEsol+U relaxation (20 atoms, 54 k-points, spin-polarised, 6 steps): 80 s on 4 vCPUs (AMD EPYC 7R43).", "PBEsol+U single point with band energies, 3 runs (20 atoms, 160 k-points, spin-polarised): from 46 s (bands at 25 k-points) to 2.0 min (bands at 15 k-points) on 4 vCPUs, summing to 4.2 min.", "PBEsol+U DFPT permittivity and Born charges with their ground state (20 atoms, 81 k-points, 200-point k-mesh for the field's response in a reduced basis, spin-polarised): 3.1 min on one H100 GPU.", "phonopy, phonon spectrum and thermal properties from given force constants (20 atoms): 5 s on 4 vCPUs (AMD EPYC).", "phonopy, phonon density of states from given force constants (20 atoms): 3 s on 4 vCPUs (AMD EPYC).", "phonopy, phonon dispersion from given force constants (20 atoms): 2 s on 4 vCPUs (AMD EPYC).", "Together these used 105 vCPU-hours and 3.1 min of an H100."]}}